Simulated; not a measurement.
{"formula": "TlBiTe2", "space_group": "R-3m", "property": "point defect", "of": {"defect": "interstitial Te"}, "method": {"name": "HSE06 supercell at one k-point, with the atoms held where r²SCAN+rVV10 left them after a search in PBEsol, and corrected for its size", "program": "VASP 6.6.1, with our DFT code for the band gap and the permittivities, and pydefect 0.10.1 for the correction"}, "notes": ["Charges from +4 to −2 were calculated, in a supercell of 48 atoms whose images lie 12.2 Å apart. There, at one mean-value k-point, away from Γ, VASP relaxed 24 defect structures with PBEsol, and then, with r²SCAN+rVV10, the best at each charge that the defect held. A relaxation stops, often at its first step in the second functional, once it is predicted to gain under 4 meV more in the first or 8 meV in the second, and that gain is counted. One that runs out of steps may have up to 50 meV left. The size correction (after Kumagai and Oba) uses a static permittivity of 65 to 114 by axis.", "Only its likeliest places were calculated, so a lower one may have been missed. Only the nearest neighbours are listed, so longer bonds may be left out.", "The remaining notes are on the crystal's structure and ground state.", "Without spin–orbit coupling, the gap in r²SCAN+rVV10 of a compound of Pb, Bi or Po can be far wider than the real one, as it is in PbTe and Bi₂Te₃.", "With spin–orbit coupling a gap in r²SCAN+rVV10 is usually too narrow, so it needn't be nearer the real one than the gap without."], "caution": "Some of these results are doubtful; see the notes after them.", "values": {"host_band_gap_eV": 0.67, "stable_charges": [2, 0], "transition_levels": [{"charges": "+2/0", "above_valence_band_eV": 0.0, "below_conduction_band_eV": 0.66}]}, "structure": {"cell": {"a": 4.522, "c": 23.504}, "sites": [["Tl", "3a", 0, 0, 0], ["Bi", "3b", 0, 0, 0.5], ["Te", "6c", 0, 0, 0.242]], "relaxed_in": "r²SCAN+rVV10", "starting_structure": "a calculated one from the Materials Project"}, "ground_state": {"method": "r²SCAN+rVV10", "program": "our DFT code", "energy_above_hull_meV_per_atom": 0, "magnetic_order": "none"}, "notes_on_the_results": {"notes": ["VASP then ran HSE06 on five of the defect's structures and on the perfect cell, with the atoms held. Those are the states that were stable in r²SCAN or might become so, and the hybrid hasn't tested any other charge. The valence-band top is the perfect cell's highest level, moved by r²SCAN's step from its k-point to the true top, and the gap of 0.7 eV is HSE06's by our DFT code. Spin–orbit coupling is left out, and may narrow that gap by up to about 1 eV.", "As the Fermi level rises through the gap, the defect's charge goes from +2 to 0. (+2/0) lies 0.00 eV above the valence-band top and 0.66 eV below the conduction-band bottom. It takes more than one electron at once (negative U), and there the charge +1 lies 0.11 eV higher. No negative state was found to be stable in the gap (though the crossing (0/−1) lies only 0.42 eV inside the conduction band).", "Counting from the valence-band top, the study from r²SCAN+rVV10's energies, in the same gap, has no level in the gap.", "At a charge of 0, it has 2 Te at 2.87 to 2.94 Å and 2 Tl at 3.06 Å, and 2 Tl atoms have moved 0.8 Å away from it. At a charge of +2, it has 3 Te at 2.86 to 3.15 Å, 3 Tl at 3.02 to 3.49 Å and 1 Bi at 3.47 Å, and one Tl atom has moved 1.1 Å away from it.", "That near the valence-band top, and at so high a charge, (+2/0) may not lie in the gap at all, given the error of the correction for the cell's size."], "on_the_method": {"known_error": "This sort of defect wasn't checked systematically, but donors' levels deeper than 0.1 eV were 0.3 eV from measured ones on average, and anion vacancies' 0.5 eV."}}, "run_times": {"this_property": ["Our DFT code, r²SCAN single point, 2 runs (4 atoms): 7 s (64 k-points) and 10 s (256 k-points) on 4 vCPUs (AMD EPYC).", "Our DFT code, r²SCAN single point with band energies, 3 runs (4 atoms, 196 k-points): from 5 s (bands at 11 k-points) to 15 s (bands at 98 k-points) on 4 vCPUs (AMD EPYC), summing to 27 s.", "Our DFT code, HSE06 single point with band energies (4 atoms, 108 k-points, bands at 2 k-points): 33 s on 16 vCPUs (AMD EPYC).", "Our DFT code, r²SCAN single point with band energies (4 atoms, 196 k-points, bands at 4 k-points): 8 s on 4 vCPUs (Intel Xeon 6975P-C).", "Our DFT code, r²SCAN DFPT Γ-point phonons, permittivity and Born charges with their ground state (4 atoms, 256 k-points, further k-points of its own for the field's response): 3.3 min on 4 vCPUs (Intel Xeon Platinum 8175M).", "pydefect, finite-size charge corrections, 30 runs: 2 to 4 s each on 4 vCPUs, summing to 79 s.", "Its runs, timed or not, include those on the perfect crystal, and the semilocal search for the defect's structures."]}}